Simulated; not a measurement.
{"formula": "Rb4AcU3Te8", "space_group": "R-3m", "property": "electric field gradients and quadrupole couplings", "method": {"name": "r²SCAN+rVV10", "program": "dft", "known_error": "In our tests on 74 crystals, none a known magnet or with a U, 83 quadrupole couplings lay typically 10% from the measured ones, but small ones can be far off, and in four salts with nearly degenerate d orbitals Fe's Mössbauer splittings were mostly 1.6 to 3 times too large."}, "notes": ["The gradients are for atoms at rest. Vzz is the tensor's principal value of largest size. A coupling is the size of eQVzz/h, for the isotope's tabulated quadrupole moment Q (Stone, IAEA, INDC(NDS)-0833, 2021). A site's number counts its element's sites in the structure's order.", "Spin–orbit coupling is left out, which can move the gradients at and beside U and Te. In our tests it moved some heavy elements' by next to nothing, and Bi's in Bi₂Se₃ by over half.", "We haven't compared a gradient at Ac with measurement, so the known error doesn't cover it.", "The gradients are those of the magnetic state, whose order, uneven filling of the orbitals or slight distortion can give a site a gradient or an asymmetry that the structure's symmetry forbids. Where it makes a site's atoms differ, the largest is given. An NQR line leaves out the hyperfine field of that order, which would split it.", "The remaining notes are on the crystal's structure and ground state.", "A partly filled 5f shell has several states in r²SCAN, and a calculation can end in one that is up to 0.1 eV per atom above the lowest, with another gap and another ranking of the magnetic orders.", "The ground state's moments on uranium are the spins alone, without the orbital moments that spin–orbit coupling brings. The real moments on uranium, and their order, may be quite different, or they may vanish.", "With spin–orbit coupling a gap in r²SCAN+rVV10 is usually too narrow, so it needn't be nearer the real one than the gap without.", "r²SCAN+rVV10 can choose the wrong magnetic order, or give one to a crystal that really has none."], "caution": "The crystal's structure or ground state is in some doubt; see the notes after the results.", "values": {"sites": {"Rb1": {"Vzz_1e21_V_per_m2": -2.82, "asymmetry": 0.0, "Vzz_axis": "along c", "isotope": "87Rb", "quadrupole_coupling_size_MHz": 9.1, "highest_NQR_line_MHz": 4.55}, "Rb2": {"Vzz_1e21_V_per_m2": -2.47, "asymmetry": 0.15, "Vzz_axis": "along c", "isotope": "87Rb", "quadrupole_coupling_size_MHz": 7.98, "highest_NQR_line_MHz": 4.0}, "Ac": {"Vzz_1e21_V_per_m2": 5.54, "asymmetry": 0.0}, "U": {"Vzz_1e21_V_per_m2": null}, "Te1": {"Vzz_1e21_V_per_m2": -0.99, "asymmetry": 0.0}, "Te2": {"Vzz_1e21_V_per_m2": -2.58, "asymmetry": 0.21}}}, "structure": {"cell": {"a": 9.373, "c": 25.325}, "sites": [["Rb", "3a", 0, 0, 0], ["Rb", "9e", 0.5, 0, 0], ["Ac", "3b", 0, 0, 0.5], ["U", "9d", 0.5, 0, 0.5], ["Te", "6c", 0, 0, 0.2353], ["Te", "18h", 0.1617, 0.8383, 0.0963]], "relaxed_in": "r²SCAN+rVV10", "starting_structure": "a calculated one from the Alexandria database"}, "ground_state": {"method": "r²SCAN+rVV10", "program": "dft", "energy_above_hull_meV_per_atom": 5, "magnetic_order": "ferromagnetic", "kind_of_order_is_decided_in_this_method": false}, "notes_on_the_results": {"notes": ["In 10²¹ V/m², Vzz comes out as −2.31 (asymmetry 0.78) at U. That isn't given as a value, since the f shell may be partly filled, and this calculation can't be relied on for which of its orbitals are filled.", "The remaining notes are on the crystal's structure and ground state.", "The magnetic order is undecided, since the lowest states are too close to rank with confidence.", "The gap depends on the order: in r²SCAN+rVV10 and on the same k-points, another state, with opposed spins and no net moment, has a gap that is 0.10 eV wider.", "The magnetic order is in doubt, since the runs that ranked the orders may have filled the orbitals differently.", "In r²SCAN+rVV10, a gap as narrow as this crystal's is often half the real one, or less."]}, "run_times": {"this_property": ["r²SCAN+rVV10 single point with electric field gradients (16 atoms, 4×4×4 k-mesh, spin-polarised): 11 min on 16 vCPUs (Intel Xeon)."]}}